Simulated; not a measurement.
{"formula": "YBiO3", "space_group": "Pnma", "property": "surface energy and band edges", "of": {"face": "(0 0 1)", "termination": "2 O, with O at 0.09 Å beneath it as cut"}, "method": {"name": "r²SCAN on a slab, with HSE06 for the band edges that are marked so", "program": "dft", "known_error": "In our tests on ten faces, ionisation energies were on average 0.4 eV off in HSE06 and 0.8 in r²SCAN, and up to 1.1 and 1.7 too low (MgO), and seven faces' affinities 0.3 and 0.4 eV off on average, and up to 0.9 and 1.2; the surface energy is untested."}, "notes": ["The band edges are the crystal's own, and leave out the face's states in the gap.", "The slab is bare and stoichiometric. A learned potential (PET-OMat) chose its cut and starting positions, from which r²SCAN relaxed it, with its middle held. A reconstruction may have been missed.", "The remaining notes are on the crystal's structure and ground state.", "With spin–orbit coupling a gap in r²SCAN is usually too narrow, so it needn't be nearer the real one than the gap without."], "structure": {"cell": {"a": 6.233, "b": 8.395, "c": 5.755}, "sites": [["Y", "4a", 0, 0, 0], ["Bi", "4c", 0.0302, 0.25, 0.4875], ["O", "4c", 0.4486, 0.25, 0.6484], ["O", "8d", 0.1798, 0.567, 0.6638]], "relaxed_in": "r²SCAN", "starting_structure": "a calculated one from the Alexandria database", "slab": {"atoms": 60, "thickness_A": 17.3, "surface_cell": {"a": 6.23, "b": 8.4, "gamma": 90.0}}}, "values": {"surface_energy_J_per_m2": 0.9, "ionisation_energy_eV": 4.88, "electron_affinity_eV": 1.53, "ionisation_energy_hse06_eV": 5.25, "electron_affinity_hse06_eV": 1.31, "gap_at_face_eV": 2.57, "empty_surface_states_below_conduction_bottom_eV": 0.77, "tensile_surface_stress_averaged_over_directions_N_per_m": 1.4, "outer_atoms_move_out_from_slab_middle_A": {"O": -0.14}}, "ground_state": {"method": "r²SCAN", "program": "dft", "energy_above_hull_meV_per_atom": 53, "magnetic_order": "none"}, "notes_on_the_results": {"notes": ["The cut breaks 7.6 Y–O (2.31 Å) and 3.8 Bi–O (2.16 Å) bonds per nm², besides 7.6 Bi–O (3.02 Å) contacts, for the two new faces together.", "The values leave out spin–orbit coupling, which takes the crystal's gap from 3.35 to 2.95 eV, and can move both band edges.", "The remaining notes are on the crystal's structure and ground state.", "Without spin–orbit coupling, a wide gap in r²SCAN of an oxide of Bi is typically within about 10% of the measured edge of absorption."]}, "run_times": {"this_property": ["The learned potential PET-OMat, first guess at the structure, which DFT may not use (20 atoms): 9 s on 4 vCPUs (AMD EPYC).", "The learned potential PET-OMat, screening and relaxations of candidate slabs, 3 runs (at most 128 atoms): from 95 s (1 face) to 8.0 min (12 faces) on 16 vCPUs (AMD EPYC), summing to 11 min.", "r²SCAN relaxation in a fixed cell, 6 runs (cell with vacuum): from 20 s (40 atoms, 6 k-points, 7 steps) to 37 s (60 atoms, 6 k-points, 8 steps) on 16 vCPUs (AMD EPYC), summing to 2.9 min.", "r²SCAN single point, 4 runs (cell with vacuum): from 22 s (60 atoms, 12 k-points) to 37 s (60 atoms, 16 k-points) on 16 vCPUs (AMD EPYC), summing to 1.9 min.", "r²SCAN single point, 8 runs: from 12 s (20 atoms, 48 k-points) to 54 s (40 atoms, 12 k-points, cell with vacuum) on 4 vCPUs (AMD EPYC), summing to 3.8 min.", "r²SCAN single point with band energies, 3 runs (60 atoms, cell with vacuum): from 53 s (12 k-points, bands at 16 k-points) to 79 s (12 k-points, bands at 22 k-points) on 16 vCPUs (AMD EPYC), summing to 3.4 min.", "r²SCAN single point with band energies, 2 runs (20 atoms, 24 k-points, bands at 1 k-point): 10 s each on 4 vCPUs (AMD EPYC).", "HSE06 single point with band energies (20 atoms, 24 k-points, bands at 3 k-points): 18 s on 16 vCPUs (AMD EPYC).", "HSE06 single point, 3 runs (40 atoms, cell with vacuum): from 51 s (4 k-points) to 84 s (6 k-points) on 16 vCPUs (AMD EPYC), summing to 3.2 min.", "Together these used 6.5 vCPU-hours.", "These runs were for 3 cuts of its faces together."]}}